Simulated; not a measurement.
{"formula": "SbSe2", "space_group": "P-3m1", "property": "relaxed structure and formation energy", "method": {"name": "r²SCAN+rVV10", "program": "dft", "known_error": "On layered crystals in our tests, it missed measured formation enthalpies by 0.08 eV per atom and volumes by 1.9% on average. Its competing phases and elements may have used any of our builds. Put on one zero, their energies agreed within 0.13 meV per atom in nine of ten, but about one magnetic run in fifty ended in another state."}, "notes": ["The values with spin–orbit coupling rest on a further run, with no atom moved. All the others leave it out.", "The hull is built from a list of measured and predicted phases of these elements, in the same method. Most of those were relaxed by a learned potential and then loosely by DFT, which in a few left the potential's cell as it was.", "The states at the Fermi level are averaged over about 0.1 eV.", "The formation energy is relative to rhombohedral Sb and trigonal Se."], "structure": {"cell": {"a": 3.845, "c": 6.219}, "sites": [["Sb", "1a", 0, 0, 0], ["Se", "2d", "1/3", "2/3", 0.2679]], "relaxed_in": "r²SCAN+rVV10", "before_relaxation": {"source": "a calculated one from the Alexandria database", "space_group": "P-3m1", "cell": {"a": 3.886, "c": 6.714}, "sites": [["Sb", "1a", 0, 0, 0], ["Se", "2d", "1/3", "2/3", 0.2494]]}}, "values": {"formation_energy_eV_per_atom": -0.185, "energy_above_hull_meV_per_atom": 57, "cohesive_energy_eV_per_atom": 2.92, "band_gap_eV": 0.0, "states_at_fermi_level_per_eV_per_atom": 0.52, "unenhanced_sommerfeld_coefficient_mJ_per_K2_per_mol_of_atoms": 1.23, "density_g_per_cm3": 5.83, "volume_Å3_per_atom": 26.54, "magnetic_order": "none", "formation_energy_with_spin_orbit_eV_per_atom": -0.177, "band_gap_with_spin_orbit_eV": 0.0, "states_at_fermi_level_with_spin_orbit_per_eV_per_atom": 0.53, "dimensions_of_bonding": 2, "is_polar": false, "nearest_neighbours_Å": {"Sb–Se": 2.78}, "neighbours": {"Sb": "6 Se at 2.78 Å [SbSe₆ octahedron]", "Se": "3 Sb at 2.78 Å"}, "shortest_distances_of_other_pairs_Å": {"Sb–Sb": 3.84}, "lowest_mixture_of_other_formulas": [{"formula": "Sb2Se3", "space_group": "Pnma", "share_of_atoms": 0.833, "formation_energy_eV_per_atom": -0.289, "structure_is_from": "the Materials Project"}, {"formula": "Se", "share_of_atoms": 0.167}], "energy_above_that_mixture_meV_per_atom": 56}, "notes_on_the_results": {"notes": ["DFT reaches this structure both by itself and after a learned potential has taken the relaxation's first steps. No distortion of lower symmetry was looked for, except any that an order of spins or orbitals brings, so the crystal may be unstable against one.", "Through its 6 Se, Sb shares edges with 6 Sb.", "The strongest bonds, judged by their lengths, form layers, and the shortest contact between those is Se–Se at 3.64 Å.", "The crystal lies 57 meV per atom above another structure of this formula, one built by analogy with a form of BiSe₂, in space group C2/m. That structure has a formation energy of −0.242 eV per atom and 27.5 Å³ per atom, and is listed with 12 atoms in its primitive cell. On its own mesh of k-points, that structure's gap is 1.0 eV in r²SCAN+rVV10.", "No moments survive from a start with parallel spins."]}, "run_times": {"relaxation_and_ground_state": ["The learned potential PET-MAD, first guess at the structure, which DFT may not use (3 atoms): 10 s on 4 vCPUs (Intel Xeon).", "r²SCAN+rVV10 single point, 4 runs (3 atoms): from 6 s (450 k-points, light settings) to 9 s (144 k-points, spin-polarised) on 4 vCPUs (AMD EPYC), summing to 30 s.", "r²SCAN+rVV10 relaxation, 3 runs (3 atoms): from 8 s (196 k-points, 6 steps) to 15 s (700 k-points, 8 steps) on 4 vCPUs (AMD EPYC), summing to 31 s.", "r²SCAN+rVV10 relaxation (3 atoms, 3,179 k-points, 6 steps): 13 s on 16 vCPUs (AMD EPYC).", "r²SCAN+rVV10 single point with band energies (3 atoms, 700 k-points, bands at 349 k-points): 12 s on 4 vCPUs (AMD EPYC).", "r²SCAN+rVV10 single point with density of states (3 atoms, 2,250 k-points): 22 s on 4 vCPUs (AMD EPYC).", "r²SCAN+rVV10+SOC single point with density of states (3 atoms, 2,250 k-points): 15 s on 16 vCPUs (AMD EPYC).", "Together these used 14 vCPU-minutes."]}}